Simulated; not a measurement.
{"formula": "Fe2Pd2Pt", "space_group": "Immm", "property": "band gap", "method": {"name": "HSE06, without phonons or spin–orbit coupling", "program": "dft", "known_error": "In our tests HSE06 closed several narrow gaps, of up to 0.3 eV, and an optical one of 0.75 eV. A zero can also be false where the real crystal has a lower symmetry."}, "notes": ["The remaining notes are on the crystal's structure and ground state.", "r²SCAN puts the magnetic metals Cr, Fe and Co too low in energy beside many of their compounds, so one that has been made can seem unstable, most of all where that element is among its competing phases.", "r²SCAN can give a metal moments that are too large, or that the real one lacks, and can choose the wrong order."], "values": {"band_gap_eV": 0.0}, "structure": {"cell": {"a": 2.747, "b": 3.642, "c": 14.084}, "sites": [["Fe", "4i", 0, 0, 0.3977], ["Pd", "4i", 0, 0, 0.1954], ["Pt", "2a", 0, 0, 0]], "relaxed_in": "r²SCAN", "starting_structure": "a calculated one from the Alexandria database"}, "ground_state": {"method": "r²SCAN", "program": "dft", "energy_above_hull_meV_per_atom": 13, "band_gap_eV": 0.0, "band_gap_with_spin_orbit_eV": 0.0, "magnetic_order": "ferromagnetic"}, "notes_on_the_results": {"notes": ["Neither spin has a gap at the Fermi level in HSE06."]}, "run_times": {"this_property": ["HSE06 single point with band energies (5 atoms, 200 k-points, bands at 12 k-points, spin-polarised): 29 s on 16 vCPUs (AMD EPYC).", "HSE06 single point (5 atoms, 200 k-points, spin-polarised): 24 s on 16 vCPUs (AMD EPYC).", "Together these used 14 vCPU-minutes."]}}